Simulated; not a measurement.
{"formula": "Bi11Co2O20", "space_group": "P1", "property": "band gap", "method": {"name": "HSE06, without phonons or spin–orbit coupling, but for the values that name the coupling", "program": "dft", "known_error": "In our tests on 44 magnetic insulators of 3d metals, HSE06 missed the measured gap, mostly an edge of absorption, by 0.7 eV on average, and was usually too wide."}, "notes": ["That is with the moments along c, and is only an estimate, since a magnet's band edges may be other states in the two methods.", "The remaining notes are on the crystal's structure and ground state.", "r²SCAN+U can choose the wrong magnetic order, or give one to a crystal that really has none."], "caution": "The crystal's structure or ground state is in some doubt; see the notes after the results.", "values": {"band_gap_eV": 2.23, "gap_type": "direct", "valence_top_at": "Γ", "conduction_bottom_at": "Γ", "least_direct_gap_eV": 2.23, "band_gap_with_spin_orbit_eV": 2.24, "sizes_of_the_largest_moments_within_atomic_spheres_μB": {"Co": 3.01, "O": 0.45}}, "structure": {"cell": {"a": 8.599, "b": 8.832, "c": 8.869, "alpha": 109.26, "beta": 108.6, "gamma": 108.86}, "sites": [["Bi", "1a", 0, 0, 0], ["Bi", "1a", 0.001, 0.5574, 0.8665], ["Bi", "1a", 0.2909, 0.1814, 0.5042], ["Bi", "1a", 0.321, 0.3526, 0.9574], ["Bi", "1a", 0.3419, 0.7042, 0.3538], ["Bi", "1a", 0.466, 0.011, 0.1563], ["Bi", "1a", 0.4891, 0.6885, 0.7903], ["Bi", "1a", 0.6467, 0.499, 0.4553], ["Bi", "1a", 0.8137, 0.667, 0.1707], ["Bi", "1a", 0.8443, 0.0574, 0.5354], ["Bi", "1a", 0.9481, 0.3403, 0.2985], ["Co", "1a", 0.1785, 0.875, 0.6562], ["Co", "1a", 0.6375, 0.1008, 0.8112], ["O", "1a", 0.0077, 0.9162, 0.7085], ["O", "1a", 0.0381, 0.0957, 0.2856], ["O", "1a", 0.1365, 0.861, 0.4382], ["O", "1a", 0.1486, 0.2585, 0.6655], ["O", "1a", 0.162, 0.8579, 0.0509], ["O", "1a", 0.1785, 0.6751, 0.6553], ["O", "1a", 0.2599, 0.5769, 0.0152], ["O", "1a", 0.4, 0.471, 0.5408], ["O", "1a", 0.4183, 0.227, 0.2751], ["O", "1a", 0.4157, 0.0787, 0.8014], ["O", "1a", 0.5008, 0.9528, 0.3741], ["O", "1a", 0.528, 0.6014, 0.2966], ["O", "1a", 0.5366, 0.4846, 0.9178], ["O", "1a", 0.5577, 0.8488, 0.6485], ["O", "1a", 0.7544, 0.4567, 0.2574], ["O", "1a", 0.7657, 0.1072, 0.0315], ["O", "1a", 0.7872, 0.2266, 0.4068], ["O", "1a", 0.7868, 0.7397, 0.8993], ["O", "1a", 0.8269, 0.2125, 0.76], ["O", "1a", 0.942, 0.5297, 0.071]], "relaxed_in": "r²SCAN+U (U = 2.3 eV on Co)", "starting_structure": "a calculated one from the Alexandria database"}, "ground_state": {"method": "r²SCAN+U", "program": "dft", "energy_above_hull_meV_per_atom": 53, "band_gap_eV": 1.35, "band_gap_with_spin_orbit_eV": 1.36, "magnetic_order": "ferrimagnetic", "kind_of_order_is_decided_in_this_method": false}, "notes_on_the_results": {"notes": ["Both edges belong to the minority spin.", "The gap with spin–orbit coupling is HSE06's, plus the 0.01 eV that the coupling adds to the gap in r²SCAN+U on this structure.", "The remaining notes are on the crystal's structure and ground state.", "The magnetic order is undecided, since the lowest states are too close to rank with confidence.", "The gap depends on the order: in r²SCAN+U and on the same k-points, another state, with opposed spins and no net moment, has a gap that is 0.08 eV wider."]}, "run_times": {"this_property": ["HSE06 single point with band energies (33 atoms, 18 k-points, bands at 6 k-points, spin-polarised): 2.3 min on 32 vCPUs (AMD EPYC)."]}}